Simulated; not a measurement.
{"formula": "C10H13NO5", "space_group": "P-1", "property": "spin–orbit splittings at the band edges", "method": {"name": "r²SCAN with spin–orbit coupling", "program": "dft", "known_error": "In our tests on 11 semiconductors with no atom heavier than tellurium, r²SCAN's split-off energies were typically 5% under the measured ones (in Carrier and Wei, arXiv:cond-mat/0403409), while its gaps are usually too narrow, and its spin splittings have had only one test against measurement (Sakano et al., arXiv:1205.3005)."}, "notes": ["The bands, and so the gap, were made self-consistent with spin–orbit coupling, with no atom moved.", "The crystal has an inversion, which with time reversal keeps every level twofold, so no band's spins are split.", "Coordinates of k are in the reciprocal axes of the conventional cell.", "The remaining notes are on the crystal's structure and ground state.", "In a crystal of molecules, the gap in r²SCAN+rVV10 was typically 35 to 45% narrower than by G₀W₀ in our tests."], "values": {"r²SCAN_gap_without_the_coupling_eV": 2.71, "r²SCAN_gap_with_the_coupling_eV": 2.71, "valence_top_at": "zone-boundary point k = (0, 0.5, 0)", "conduction_bottom_at": "zone-boundary point k = (0.5, 0.5, 0)", "valence_spin_splitting_meV": 0, "valence_spin_splitting_coefficient_α_eV_Å": 0, "conduction_spin_splitting_meV": 0, "conduction_spin_splitting_coefficient_α_eV_Å": 0}, "structure": {"cell": {"a": 7.525, "b": 7.562, "c": 9.812, "alpha": 79.34, "beta": 87.39, "gamma": 65.99}, "sites": [["C", "2i", 0.0096, 0.1509, 0.1484], ["C", "2i", 0.0561, 0.947, 0.7431], ["C", "2i", 0.1047, 0.7638, 0.9751], ["C", "2i", 0.1383, 0.5805, 0.2013], ["C", "2i", 0.2337, 0.9643, 0.7561], ["C", "2i", 0.2885, 0.7722, 0.9888], ["C", "2i", 0.3212, 0.5787, 0.2199], ["C", "2i", 0.3478, 0.879, 0.8753], ["C", "2i", 0.403, 0.3346, 0.8579], ["C", "2i", 0.397, 0.6743, 0.1158], ["H", "2i", 0.0304, 0.9862, 0.3526], ["H", "2i", -0.0071, 0.7026, 0.5376], ["H", "2i", 0.072, 0.5107, 0.2811], ["H", "2i", 0.1031, 0.3313, 0.9287], ["H", "2i", 0.1465, 0.1646, 0.1563], ["H", "2i", 0.1886, 0.5361, 0.6015], ["H", "2i", 0.2799, 0.0473, 0.6709], ["H", "2i", 0.3155, 0.0361, 0.4315], ["H", "2i", 0.3631, 0.2147, 0.4398], ["H", "2i", 0.3112, 0.7323, 0.4933], ["H", "2i", 0.4026, 0.501, 0.3163], ["H", "2i", 0.4856, 0.8896, 0.8833], ["H", "2i", 0.4845, 0.7266, 0.3933], ["O", "2i", 0.1316, 0.6372, 0.5198], ["O", "2i", 0.2597, 0.181, 0.4126], ["O", "2i", 0.2987, 0.332, 0.9612], ["O", "2i", 0.3535, 0.3481, 0.7345], ["O", "2i", 0.416, 0.7789, 0.4745], ["N", "2i", 0.0377, 0.6702, 0.0837]], "relaxed_in": "r²SCAN+rVV10", "starting_structure": "a measured one from the Crystallography Open Database"}, "ground_state": {"method": "r²SCAN+rVV10", "program": "dft", "energy_above_hull_meV_per_atom": 135, "magnetic_order": "none"}, "notes_on_the_results": {"notes": ["Without the coupling, neither edge is a threefold level that lies clear of the other bands, so no split-off energy is given.", "The remaining notes are on the crystal's structure and ground state.", "Its volume ends 9% smaller than in the measured structure from which it began. The calculation leaves out thermal and zero-point expansion."]}, "run_times": {"this_property": ["r²SCAN single point, 2 runs (58 atoms): 6 s (18 k-points) and 15 s (80 k-points) on 16 vCPUs (AMD EPYC).", "r²SCAN single point with band energies, 3 runs (58 atoms, 18 k-points): from 12 s (bands at 45 k-points) to 24 s (bands at 107 k-points) on 16 vCPUs (AMD EPYC), summing to 51 s.", "r²SCAN+SOC single point with band energies (58 atoms, 18 k-points, with a search for the band edges over many further k-points): 22 s on 16 vCPUs (AMD EPYC).", "Together these used 25 vCPU-minutes."]}}